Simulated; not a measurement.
{"formula": "Ga4Sb3As", "space_group": "I-42m", "property": "point defect", "of": {"defect": "Sb vacancy", "site": ["Sb", "4d", 0, 0.5, 0.25]}, "method": {"name": "HSE06 supercell at one k-point, with the atoms held where r²SCAN+rVV10 left them after a search in PBEsol, and corrected for its size", "program": "VASP 6.6.1, with our DFT code for the band gap and the permittivities, our DFT code for the step to the valence-band top, and pydefect 0.10.1 for the correction", "known_error": "Seven anion vacancies' levels were 0.5 eV from measured ones on average. Any check of this hybrid's levels against measurement, here or in the notes, used r²SCAN's step from the supercell's highest filled level to the valence-band top. None was repeated with the hybrid's own step, which is used here. That step is calculated in our DFT code, and is taken to be the same in VASP."}, "notes": ["The remaining notes are on the crystal's structure and ground state.", "Without spin–orbit coupling, a narrow gap in r²SCAN+rVV10 of a compound of Sb, Te, Hg or Tl can be too wide as well as too narrow.", "With spin–orbit coupling a gap in r²SCAN+rVV10 is usually too narrow, so it needn't be nearer the real one than the gap without."], "values": {"host_band_gap_eV": 0.87, "stable_charges": [1, -1], "transition_levels": [{"charges": "+1/-1", "above_valence_band_eV": 0.37, "below_conduction_band_eV": 0.5}]}, "structure": {"cell": {"a": 5.991, "c": 11.97}, "sites": [["Ga", "8i", 0.2371, 0.2371, 0.3794], ["Sb", "2a", 0, 0, 0], ["Sb", "4d", 0, 0.5, 0.25], ["As", "2b", 0, 0, 0.5]], "relaxed_in": "r²SCAN+rVV10", "starting_structure": "a calculated one from the Open Quantum Materials Database"}, "ground_state": {"method": "r²SCAN+rVV10", "program": "our DFT code", "energy_above_hull_meV_per_atom": 15, "magnetic_order": "none"}, "notes_on_the_results": {"notes": ["Charges from +3 to −3 were calculated, in a supercell of 48 atoms whose images lie 11.2 Å apart. There, at one mean-value k-point, away from Γ, VASP relaxed 21 defect structures with PBEsol, and then, with r²SCAN+rVV10, the best at each charge that the defect held. A relaxation stops, often at its first step in the second functional, once it is predicted to gain under 4 meV more in the first or 8 meV in the second, and that gain is counted. One that runs out of steps may have up to 50 meV left. The size correction (after Kumagai and Oba) uses a static permittivity of 14.6, from our DFT code's perturbation theory with r²SCAN. That functional gives this crystal a direct gap of only 0.52 eV, so the permittivity is a rough one, from a coarse k-mesh that avoids the points of high symmetry. Of two sites it is on the one that is lowest at a charge of +3, by 0.03 eV in PBEsol. Its other charges were started only there, and on another site its levels may differ.", "VASP then ran HSE06 on five of the defect's structures and on the perfect cell, with the atoms held. Those are the states that were stable in r²SCAN or might become so, and the hybrid hasn't tested any other charge. The valence-band top is the perfect cell's highest level, moved by HSE06's own step from its k-point to the true top, and the gap of 0.9 eV is HSE06's by our DFT code. These values leave out spin–orbit coupling, which narrows the ground state's gap by 0.19 eV. The step from the perfect cell's highest filled level to the valence-band top is 0.24 eV, by two HSE06 runs in our DFT code on r²SCAN+rVV10's structures: the perfect supercell at its one k-point, and the crystal's own cell on a k-mesh. Having only one k-point shifts that level, usually downwards through the exact exchange, and counting the step from it cancels that error.", "As the Fermi level rises through the gap, the defect's charge goes from +1 to −1. (+1/−1) lies 0.37 eV above the valence-band top and 0.50 eV below the conduction-band bottom. It takes more than one electron at once (negative U), and there the charge 0 lies 0.25 eV higher.", "Counting from the valence-band top, the study from r²SCAN+rVV10's energies, in the same gap, has (+1/−1) at 0.20 eV.", "At a charge of +1, its 4 nearest Ga (at first 2.63 Å away) move by up to 0.4 Å outwards and 0.6 Å inwards. At a charge of −1, its 4 nearest Ga (at first 2.63 Å away) move about 0.5 Å inwards."]}, "run_times": {"this_property": ["Our DFT code, r²SCAN single point, 2 runs (8 atoms): 8 s (75 k-points) and 8 s (200 k-points) on 4 vCPUs (Intel Xeon 6975P-C).", "Our DFT code, r²SCAN single point with band energies, 3 runs (8 atoms): from 7 s (147 k-points, bands at 3 k-points) to 19 s (147 k-points, bands at 70 k-points) on 4 vCPUs, summing to 34 s.", "Our DFT code, HSE06 single point with band energies (8 atoms, 75 k-points, bands at 1 k-point): 43 s on 16 vCPUs (AMD EPYC).", "Our DFT code, r²SCAN DFPT permittivity and Born charges with their ground state (8 atoms, 75 k-points): 12 min on 4 vCPUs (AMD EPYC).", "Our DFT code, r²SCAN DFPT Γ-point phonons with their ground state (8 atoms, 75 k-points): 5.8 min on 16 vCPUs (AMD EPYC).", "pydefect, finite-size charge corrections, 28 runs: 2 to 4 s each on 4 vCPUs, summing to 62 s.", "Our DFT code, HSE06 single point of the perfect supercell for the step to the valence-band top (48 atoms, 1 k-point): 10 s on 16 vCPUs (Intel Xeon).", "Our DFT code, HSE06 single point with band edges for the step to the valence-band top (8 atoms, 125 k-points): 8 s on 16 vCPUs (Intel Xeon).", "Its runs, timed or not, include those on the perfect crystal, and the semilocal search for the defect's structures."]}}